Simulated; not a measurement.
{"formula": "Li2CuO2", "space_group": "C2/m", "property": "relaxed structure and formation energy", "method": {"name": "r²SCAN", "program": "dft", "known_error": "On oxides and halides in our tests, it missed measured formation enthalpies by 0.07 eV per atom and volumes by 1% on average. Its competing phases and elements may have used any of our builds. Put on one zero, their energies agreed within 0.13 meV per atom in nine of ten, but about one magnetic run in fifty ended in another state."}, "notes": ["A learned potential took the relaxation's first steps, and DFT finished it. No distortion of lower symmetry was looked for, except any that an order of spins or orbitals brings, so the crystal may be unstable against one.", "The hull is built from a list of measured and predicted phases of these elements, in the same method. Most of those were relaxed by a learned potential and then loosely by DFT, which in a few left the potential's cell as it was.", "In our tests the cohesive energies of 22 transition metals missed by 0.4 eV per atom on average, and a compound carries its elements' errors in proportion.", "The formation energy is relative to bcc Li, fcc Cu and O₂ molecules.", "A real form can lie above another if it is made at high pressure or temperature. DFT can also misrank two forms, as r²SCAN puts rutile above anatase, and hcp Co above bcc.", "r²SCAN binds monovalent Cu in oxides too weakly against divalent Cu and the metal, by about 0.1 eV for each Cu atom in our test against measurement. So it makes Cu₂O unstable against CuO and Cu, though the real one is stable.", "Its gap is called direct or indirect in the zone of the magnetic cell, which is 4 times as large as the crystal's primitive cell and folds its bands.", "r²SCAN can choose the wrong magnetic order, or give one to a crystal that really has none."], "caution": "Some of these results are doubtful; see the notes after them.", "structure": {"cell": {"a": 6.322, "b": 2.822, "c": 5.256, "beta": 103.1}, "sites": [["Li", "4i", 0.3272, 0, 0.3573], ["Cu", "2a", 0, 0, 0], ["O", "4i", 0.3936, 0, 0.7441]], "relaxed_in": "r²SCAN", "before_relaxation": {"source": "a calculated one from the Materials Project", "space_group": "C2/m", "cell": {"a": 6.503, "b": 2.869, "c": 5.295, "beta": 103.22}, "sites": [["Li", "4i", 0.328, 0, 0.3534], ["Cu", "2a", 0, 0, 0], ["O", "4i", 0.3945, 0, 0.7432]]}}, "values": {"formation_energy_eV_per_atom": -1.523, "energy_above_hull_meV_per_atom": 31, "cohesive_energy_eV_per_atom": 4.07, "band_gap_eV": 1.42, "gap_is_direct": false, "least_direct_gap_eV": 1.63, "density_g_per_cm3": 3.98, "volume_Å3_per_atom": 9.13, "magnetic_order": "antiferromagnetic", "kind_of_order_is_decided_in_this_method": true, "net_moment_μB_per_formula_unit": 0.0, "dimensions_of_bonding": 3, "is_polar": false, "nearest_neighbours_Å": {"Cu–O": 1.96, "Li–O": 1.96}, "neighbours": {"Li": "4 O (1 at 1.96, 2 at 1.97 and 1 at 1.98 Å), 3 Li (1 at 2.35 and 2 at 2.42 Å) and 1 Cu at 2.46 Å [LiO₄ tetrahedron, angles 91 to 124°]", "Cu": "4 O at 1.96 Å and 2 Li at 2.46 Å [CuO₄ square]", "O": "4 Li (1 at 1.96, 2 at 1.97 and 1 at 1.98 Å) and 2 Cu at 1.96 Å"}, "shortest_distances_of_other_pairs_Å": {"Cu–Cu": 2.82}, "lowest_mixture_of_other_formulas": [{"formula": "Li3CuO3", "space_group": "P4_2/mnm", "share_of_atoms": 0.7, "formation_energy_eV_per_atom": -1.626, "structure_is_from": "the Materials Project"}, {"formula": "LiCuO", "space_group": "I4/mmm", "share_of_atoms": 0.3, "formation_energy_eV_per_atom": -1.303, "structure_is_from": "the Materials Project"}], "energy_above_that_mixture_meV_per_atom": 5}, "measured": ["Measured on Li2CuO2 (Immm): density 3.68 g/cm³ (single crystal, X-ray diffraction).", "Measured on Li2CuO2 (Immm): formation enthalpy -780.6 kJ/mol, or -1.618 eV/atom (powder, 298 K, HCl solution calorimetry at room temperature).", "Measured on Li2CuO2 (Immm): formation enthalpy -778.2 kJ/mol, or -1.613 eV/atom (powder, 298 K, oxide melt drop solution calorimetry).", "Measured on Li2CuO2 (Immm): formation enthalpy -778.2 kJ/mol (powder, 298 K, oxide melt drop solution calorimetry).", "Measured on Li2CuO2 (Immm): saturation moment per atom 0.198 μB (single crystal, in a saturating field, 1.45 K, pulsed-field magnetization to 60 T).", "Measured on Li2CuO2 (Immm): volume 9.62 Å³/atom (diffraction).", "Measured on Li2CuO2 (Immm): volume 9.85 Å³/atom (diffraction)."], "notes_on_the_results": {"notes": ["Through its 4 O, Li shares edges with 3 Li and 1 Cu, and corners with 6 Li (Li–O–Li 91 to 124°) and 6 Cu. Through its 4 O, Cu shares edges with 2 Li and 2 Cu, and corners with 12 Li.", "The crystal lies 31 meV per atom above another structure of this formula, a measured one (COD 1006072) in space group Immm. That structure has a formation energy of −1.555 eV per atom and 9.7 Å³ per atom, and is listed with 5 atoms in its primitive cell. On its own mesh of k-points, that structure's gap is 1.5 eV in r²SCAN (a full calculation may find another magnetic order, and a gap that differs by about 1 eV).", "The relaxed crystal is itself among the listed phases, one from the Materials Project, and the Materials Project or the COD lists a sample in its space group.", "A non-collinear magnetic order, of which none was calculated, is likely to be lower.", "Without a U, the gap in r²SCAN of a compound with moments on an open d shell can be several times too narrow."]}, "run_times": {"relaxation_and_ground_state": ["r²SCAN single point, 14 runs: from 7 s (5 atoms, 200 k-points, spin-polarised) to 21 s (5 atoms, 1,152 k-points, spin-polarised) on 4 vCPUs (AMD EPYC), summing to 2.6 min.", "r²SCAN single point, 6 runs (spin-polarised): from 5 s (10 atoms, 240 k-points, light settings) to 22 s (20 atoms, 288 k-points) on 16 vCPUs (AMD EPYC), summing to 68 s.", "r²SCAN relaxation, 2 runs (spin-polarised): 9 s (5 atoms, 400 k-points, 7 steps) and 40 s (20 atoms, 288 k-points, 5 steps) on 16 vCPUs (AMD EPYC).", "r²SCAN single point with band energies, 3 runs (20 atoms, 288 k-points, spin-polarised): from 29 s (bands at 67 k-points) to 40 s (bands at 180 k-points) on 16 vCPUs (AMD EPYC), summing to 1.7 min.", "Together these used 68 vCPU-minutes."]}}